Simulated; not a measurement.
{"formula": "AlCl3", "space_group": "C2/m", "property": "relaxed structure and ground state", "method": {"name": "PBE+D3", "program": "dft", "in_general": "The crystal is relaxed with density functional theory in a plane-wave PAW code, using PBE+D3, with spin. That is PBE, a GGA functional, with the D3(BJ) correction for dispersion forces. DFT starts from a learned potential's guess (PET-MAD or PET-OMat) where that lies near the starting structure, and from the starting structure too where the guess goes far. A few collinear magnetic orders are tried wherever a moment survives, and the relaxation keeps the starting symmetry unless such an order lowers it. All this is at 0 K, for perfectly ordered crystals, without zero-point energy, spin–orbit coupling or a Hubbard U."}, "structure": {"cell": {"a": 5.942, "b": 10.285, "c": 6.194, "beta": 108.18}, "sites": [["Al", "4g", 0, 0.1666, 0], ["Cl", "4i", 0.2158, 0, 0.2276], ["Cl", "8j", 0.2483, 0.1783, 0.7743]], "relaxed_in": "PBE+D3", "starting_structure": "a measured one from the Crystallography Open Database", "before_relaxation": {"space_group": "C2/m", "cell": {"a": 5.914, "b": 10.234, "c": 6.148, "beta": 108.25}, "sites": [["Al", "4g", 0, 0.1662, 0], ["Cl", "4i", 0.2147, 0, 0.2263], ["Cl", "8j", 0.2482, 0.1787, 0.7752]]}}, "values": {"volume_Å3_per_atom": 22.47, "density_g_per_cm3": 2.46, "formation_energy_eV_per_atom": -1.659, "band_gap_eV": 5.13, "least_direct_gap_eV": 5.21, "magnetic_order": "none"}, "measured": ["Measured at an unlisted temperature: a = 5.914 Å, b = 10.234 Å, c = 6.148 Å and β = 108.25° (Zhurnal Neorganicheskoi Khimii 37, 266, 1992; COD 1535669). The relaxed volume is 1.8% larger. In the measured cell, the relaxed fractional coordinates put every atom within 0.01 Å of its measured place."], "notes_on_the_results": {"notes": ["Relaxed AlCl₃: space group C2/m, 8 atoms in the primitive cell, 22.47 Å³ per atom, 2.46 g/cm³", "Neighbours: Al has 6 Cl at 2.33 Å [AlCl₆ octahedron, angles 85 to 94°]. Cl1 has 2 Al at 2.33 Å (95° apart). Cl2 has 2 Al at 2.33 Å (95° apart). The shortest Al–Al distance is 3.43 Å.", "The strongest bonds, judged by their lengths, form layers, and the shortest contact between those is Cl–Cl at 3.71 Å.", "Formation energy: −1.659 eV per atom, from fcc Al (space group Fm-3m) and Cl₂ molecules.", "Magnetism: no moments survive from a start with parallel spins.", "Band gap (PBE+D3): 5.13 eV, indirect, from the zone-boundary point k = (0, 1, 0) to the zone-boundary point k = (0.5, 0.5, −0.5). The least direct gap is 5.21 eV, at the zone-boundary point k = (0, 1, 0). Here k is in the reciprocal axes of the conventional cell."]}, "run_times": {"this_calculation": ["PBE+D3 single point (8 atoms, 60 k-points, spin-polarised): 4 s on 4 vCPUs (AMD EPYC).", "PBE+D3 relaxation (8 atoms, 60 k-points, 6 steps): 5 s on 4 vCPUs (AMD EPYC).", "PBE+D3 relaxation (8 atoms, 240 k-points, 2 steps): 3 s on 16 vCPUs (AMD EPYC).", "PBE+D3 single point with band energies, 2 runs (8 atoms, 60 k-points): 4 s (bands at 27 k-points) and 6 s (bands at 115 k-points) on 4 vCPUs (AMD EPYC).", "s-dftd3, D3 dispersion energies at several volumes (8 atoms): 1 s on 4 vCPUs (AMD EPYC).", "Together these used 2.1 vCPU-minutes."]}}